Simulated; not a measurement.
{"formula": "VIr3", "space_group": "Pm-3m", "property": "electron–phonon coupling and superconductivity", "method": {"name": "Harmonic phonons and their coupling to the electrons by linear response in PBEsol, with spin–orbit coupling, and then the isotropic Eliashberg equations, with an assumed μ* of 0.13, the conventional value (arXiv:cond-mat/9604124), which we take at the phonons' root mean square energy", "program": "dft", "known_error": "In our tests on 11 heavy superconductors it gave 0.4 to 3.4 times the measured transition temperatures, and typically 0.8 times."}, "notes": ["The mesh of phonons stands for a supercell 13 Å wide. The electrons' smearing of 0.4 eV, with which the phonons were calculated, can hide a weak charge-density wave. For the sums over the Fermi surface, the phonons and their coupling were interpolated onto a much denser mesh.", "A transition temperature of zero means that none was found down to 0.1 K.", "It's in PBEsol since we don't run r²SCAN's linear response with spin–orbit coupling.", "The remaining notes are on the crystal's structure and ground state.", "A real form can lie above another if it is made at high pressure or temperature. DFT can also misrank two forms, as r²SCAN puts rutile above anatase, and hcp Co above bcc."], "caution": "Some of these results are doubtful; see the notes after them.", "values": {"electron_phonon_coupling_lambda": 0.28, "lambda_by_the_element_that_moves": {"V": 0.05, "Ir": 0.23}, "three_lowest_branches_share_of_lambda_percent": 21, "most_strongly_coupled_share_of_the_zone_that_gives_half_of_lambda_percent": 40, "superconducting_temperature_K": 0.0, "superconducting_temperature_at_other_mu_star_K": {"0.10": 0, "0.16": 0}, "superconducting_temperature_anisotropic_K": 0.0, "sommerfeld_coefficient_with_phonon_enhancement_mJ_per_K2_per_mol_of_formula_units": 6.1, "states_of_both_spins_at_fermi_level_per_eV_per_atom": 0.5, "plasma_energy_eV": 5.2, "root_mean_square_fermi_speed_1e6_m_per_s": 0.53, "coupling_weighted_logarithmic_mean_phonon_energy_meV": 19, "coupling_weighted_root_mean_square_phonon_energy_meV": 21, "lambda_times_mean_square_phonon_energy_meV2": 120, "phonon_energy_below_which_half_of_lambda_lies_meV": 20, "highest_phonon_energy_meV": 35}, "structure": {"cell": {"a": 3.81}, "sites": [["V", "1a", 0, 0, 0], ["Ir", "3c", 0, 0.5, 0.5]], "relaxed_in": "r²SCAN", "starting_structure": "a measured one from the Crystallography Open Database"}, "ground_state": {"method": "r²SCAN", "program": "dft", "energy_above_hull_meV_per_atom": 19, "magnetic_order": "none"}, "notes_on_the_results": {"notes": ["The values aren't for the structure given, but for the one to which it relaxes again in PBEsol without spin–orbit coupling, where its volume is 1.2% smaller.", "With an eighth of the points on the mesh for the Fermi surface, λ comes out within 1%. The density of states on the mesh for the Fermi surface is 4% below the converged one, so λ is probably about as much too low. The figure that is given for the states at the Fermi level is the converged one, and not the mesh's. The phonons' own mesh wasn't refined.", "The remaining notes are on the crystal's structure and ground state.", "The crystal lies 19 meV per atom above another structure of this formula, one from the Materials Project in space group P6_3/mmc."]}, "run_times": {"this_property": ["PBEsol single point (4 atoms, 256 k-points): 2 s on 4 vCPUs (AMD EPYC).", "PBEsol relaxation, 2 runs (4 atoms): 4 s (686 k-points, 5 steps) and 7 s (4,000 k-points, 4 steps) on 4 vCPUs (AMD EPYC 9R45).", "PBEsol+SOC DFPT electron–phonon coupling with its ground state, Boltzmann resistivity and Eliashberg equations (4 atoms, 864 k-points, 32-point q-mesh, 16,384-point fine k- and q-mesh): 16 min on 60 vCPUs (AMD EPYC).", "Together these used 16 vCPU-hours."]}}